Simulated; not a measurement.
{"formula": "PdRh2Se4", "space_group": "C2/m", "property": "plasma frequency and Fermi velocity", "method": {"name": "r²SCAN", "program": "The DFT code and BoltzTraP2 26.3.1", "known_error": "In our tests on 28 metals, its plasma frequencies missed the measured ones by 13% in the median and were mostly too high, most of all in the magnets Fe and FeSn, at 1.7 and 2.6 times the measured."}, "notes": ["BoltzTraP2 interpolated the bands from 3349 irreducible k-points. The sums over the Fermi surface are at 300 K, without spin–orbit coupling. The plasma frequency is Drude's, unscreened. All electrons are taken to have one mean free path λ, which isn't calculated. Correlations that make electrons heavier are left out."], "structure": {"cell": {"a": 12.912, "b": 3.702, "c": 6.385, "beta": 117.83}, "sites": [["Pd", "2a", 0, 0, 0], ["Rh", "4i", 0.2624, 0, 0.2801], ["Se", "4i", 0.1273, 0, 0.4598], ["Se", "4i", 0.3594, 0, 0.0158]], "relaxed_in": "r²SCAN", "starting_structure": "a calculated one from the Alexandria database"}, "values": {"plasma_frequency_eV": 3.22, "rms_fermi_velocity_1e5_m_per_s": 3.82, "resistivity_times_mean_free_path_1e-16_ohm_m2": 19.7, "lowest_plasma_frequency_eV": 2.67, "highest_plasma_frequency_eV": 3.59, "resistivity_times_mean_free_path_along_best_axis_1e-16_ohm_m2": 16.4, "resistivity_times_mean_free_path_along_worst_axis_1e-16_ohm_m2": 27.7}, "ground_state": {"method": "r²SCAN", "program": "dft", "energy_above_hull_meV_per_atom": 46, "magnetic_order": "none"}, "notes_on_the_results": {"notes": ["The plasma frequency is 3.59 eV at 6° from a, 3.34 along b and 2.67 at 6° from the normal to the ab plane, with a root mean square of 3.22. On their own k-mesh, these sums have 0.53 states per eV and atom at the Fermi level.", "The resistivity times λ is 16.4 × 10⁻¹⁶ Ω m² at 2° from a, 18.0 along b and 27.7 at 2° from the normal to the ab plane, with a harmonic mean of 19.7."]}, "run_times": {"this_property": ["r²SCAN single point with band energies, 8 runs (7 atoms, 324 k-points): from 8 s (bands at 152 k-points) to 22 s (bands at 1,674 k-points) on 16 vCPUs (AMD EPYC), summing to 1.9 min.", "BoltzTraP2, band interpolation and Boltzmann transport, 3 runs (7 atoms): from 3 s (3 bands, 152 irreducible k-points) to 9 s (4 bands, 1,130 irreducible k-points) on 4 vCPUs (AMD EPYC), summing to 16 s.", "BoltzTraP2, band interpolation and Boltzmann transport (7 atoms, 4 bands, 3,349 irreducible k-points): 27 s on 32 vCPUs (AMD EPYC).", "Together these used 46 vCPU-minutes."]}}